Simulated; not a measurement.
{"formula": "K3La2BiTe6", "space_group": "C2/m", "property": "orbital make-up of the electronic states", "method": {"name": "r²SCAN+rVV10, with Löwdin's projections of the states", "program": "our DFT code", "known_error": "In our tests on 61 crystals, our DFT code and VASP agreed within 0.05 eV on a centre and 1 point on a share nine times in ten, but another choice of orbitals often changes a share by 10 to 60% of itself, and typically moves a centre by 0.1 eV, or by 0.3 for an early metal's d and 0.7 for a metal's p."}, "notes": ["Our DFT code projects the states on free atoms' orbitals, made orthogonal by Löwdin's method, and our own script averages over energy, so counts and shares are approximate.", "A shell's centre is the mean energy of the middle 80% of its filled states, over all its element's atoms, and its marks are the means around their 10% and 90% points. Its count includes its share of the bonds, so a formally empty shell has one too.", "Energies are from the valence-band top, and states are counted down to −12 eV, or −17 for K 3p, La 5d, Bi 6s, Bi 6p, Te 5s and Te 5p. A shell may have gaps between its marks, so its centre is a mean and needn't be a level. Weight in a distant band can pull a mark far out, and the centre too.", "The shares of the highest filled and the lowest empty state are means over any states that are degenerate with them. Those within 0.3 eV can differ, since a flatter band nearby can outweigh that state.", "The rest of the states lies in shells that aren't named, such as most elements' outer s, or in no orbital, as between the atoms. Most metals' empty p shells aren't projected on, so their neighbours' counts and shares take in part of that weight.", "The d shell of La is wide enough to take in part of the neighbours' states, so its weight in the filled states can be too high.", "The f shell of La is empty in the free atom, so its count is mixed in from other states, and its weight in the filled states depends much on the projection.", "r²SCAN puts the empty f levels of La too low, so their share of the lowest empty states can be too high.", "These states are calculated without spin–orbit coupling, which would split Bi 6p and Te 5p.", "The remaining notes are on the crystal's structure and ground state.", "Without spin–orbit coupling, the gap in r²SCAN+rVV10 of a compound of Pb, Bi or Po can be far wider than the real one, as it is in PbTe and Bi₂Te₃.", "With spin–orbit coupling a gap in r²SCAN+rVV10 is usually too narrow, so it needn't be nearer the real one than the gap without."], "structure": {"cell": {"a": 8.038, "b": 13.922, "c": 8.533, "beta": 108.32}, "sites": [["K", "2a", 0, 0, 0], ["K", "4g", 0, 0.3325, 0], ["La", "4h", 0, 0.1665, 0.5], ["Bi", "2d", 0, 0.5, 0.5], ["Te", "4i", 0.2462, 0, 0.7189], ["Te", "8j", 0.2364, 0.3365, 0.7188]], "relaxed_in": "r²SCAN+rVV10", "starting_structure": "a calculated one from the Alexandria database"}, "values": {"filled_shells": {"K 3p": {"electrons_per_atom": 6.0, "centre_eV": -13.32, "lower_mark_eV": -13.4, "upper_mark_eV": -13.3}, "La 5d": {"electrons_per_atom": 1.8, "centre_eV": null, "lower_mark_eV": null, "upper_mark_eV": -0.6}, "La 4f": {"electrons_per_atom": 0.2, "centre_eV": -0.53, "lower_mark_eV": -2.7, "upper_mark_eV": -0.1}, "Bi 6s": {"electrons_per_atom": 2.0, "centre_eV": -10.17, "lower_mark_eV": -11.4, "upper_mark_eV": -4.2}, "Bi 6p": {"electrons_per_atom": 2.4, "centre_eV": null, "lower_mark_eV": null, "upper_mark_eV": -1.8}, "Te 5s": {"electrons_per_atom": 1.8, "centre_eV": -9.56, "lower_mark_eV": -10.3, "upper_mark_eV": -8.7}, "Te 5p": {"electrons_per_atom": 4.8, "centre_eV": -1.08, "lower_mark_eV": -2.5, "upper_mark_eV": -0.3}}, "shares_within_0.3_eV_of_the_valence_band_top_percent": {"Te 5p": 89, "La 4f": 4, "La 5d": 2, "Bi 6s": 2, "Bi 6p": 1, "the rest": 2}, "shares_within_0.3_eV_of_the_conduction_band_bottom_percent": {"La 5d": 49, "Bi 6p": 19, "La 4f": 10, "Te 5p": 9, "Te 5s": 1, "the rest": 11}, "shares_of_the_highest_filled_state_percent": {"Te 5p": 89, "La 4f": 6, "Bi 6p": 2, "La 5d": 2, "the rest": 1}, "shares_of_the_lowest_empty_state_percent": {"La 5d": 71, "Te 5p": 7, "La 4f": 2, "the rest": 20}}, "ground_state": {"method": "r²SCAN+rVV10", "program": "our DFT code", "energy_above_hull_meV_per_atom": 8, "magnetic_order": "none"}, "notes_on_the_results": {"notes": ["Part of La 5d lies far down, among the s bands, which pull its lower mark down to −8.3 eV, and can pull its centre too, which comes out at −1.90 eV, so neither is given as a value.", "Part of Bi 6p lies far down, among the s bands, which pull its lower mark down to −7.9 eV, and can pull its centre too, which comes out at −2.96 eV, so neither is given as a value.", "The highest energy at which K 3p holds most of the states is −13.24 eV, and the next band begins 1.75 eV above that."]}, "run_times": {"this_property": ["Our DFT code, r²SCAN+rVV10 single point with density of states (12 atoms, 48 k-points, 567-point k-mesh for the density of states): 66 s on 16 vCPUs (Intel Xeon)."]}}